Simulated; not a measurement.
{"formula": "AmTeO5", "space_group": "P-1", "property": "Bader charges", "method": {"name": "r²SCAN, with Bader's analysis of the density", "program": "our DFT code", "known_error": "In our tests on over 100 crystals, our DFT code's and VASP's mean charges of an element differed by 0.01 e in the median, and by about 0.3 e at most, in perchlorates, where our DFT code's match a calculation with all the electrons."}, "notes": ["Sites are numbered by element in the order of the structure's list, and are given only where an element's atoms differ by 0.05 e or more.", "A Bader charge is not an oxidation state: in a salt it's usually smaller, and in an alloy it also counts how the atoms share the space.", "Our own script averages the atoms' charges, and gives any maximum of the density on a bond between two like atoms of a non-metal or metalloid to those atoms.", "The values leave out spin–orbit coupling.", "The remaining notes are on the crystal's structure and ground state.", "Nearly all the compounds of Am from which the hull is built are copies of like elements' compounds, so a missing competing phase is likelier than usual.", "A partly filled 5f shell has several states in r²SCAN, and a calculation can end in one that is up to 0.1 eV per atom above the lowest, with another gap and another ranking of the magnetic orders. An order of the 5f electrons can distort a crystal far more here than it really does: in our tests it strained a cubic one by 3.5%. In our tests against measurement, r²SCAN bound trivalent americium too weakly, by about 0.8 eV for each Am atom, and tetravalent by 0.4. So it can make americium divalent where it really isn't.", "r²SCAN puts the filled 5f levels of americium too high and the empty ones too low, so the real gap may be much wider than r²SCAN's, as it was by 1.5 to 2 eV in our tests of three dioxides.", "r²SCAN can choose the wrong magnetic order, or give one to a crystal that really has none."], "caution": "The crystal's structure or ground state is in some doubt; see the notes after the results.", "values": {"mean_charges_e": {"Am": 2.5, "Te": 3.51, "O": -1.2}, "charges_of_unlike_sites_e": {"O1": -1.27, "O2": -1.21, "O3": -1.22, "O4": -1.15, "O5": -1.16}, "mean_basin_volumes_Å3": {"Am": 15.7, "Te": 8.5, "O": 14.4}}, "structure": {"cell": {"a": 5.358, "b": 5.48, "c": 7.61, "alpha": 69.11, "beta": 69.84, "gamma": 72.71}, "sites": [["Am", "2i", 0.4651, 0.5302, 0.2483], ["Te", "1a", 0, 0, 0], ["Te", "1b", 0, 0, 0.5], ["O", "2i", 0.0578, 0.9081, 0.2596], ["O", "2i", 0.2602, 0.6757, 0.9906], ["O", "2i", 0.2696, 0.6807, 0.5448], ["O", "2i", 0.2762, 0.1993, 0.3697], ["O", "2i", 0.2886, 0.1831, 0.8889]], "relaxed_in": "r²SCAN", "starting_structure": "a guess, made by putting other elements into another crystal's structure, with its cell estimated from like compounds, by learned potentials and a fit to DFT's volumes"}, "ground_state": {"method": "r²SCAN", "program": "our DFT code", "energy_above_hull_meV_per_atom": 17, "magnetic_order": "antiferromagnetic", "kind_of_order_is_decided_in_this_method": false}, "notes_on_the_results": {"notes": ["The remaining notes are on the crystal's structure and ground state.", "The crystal's relaxation began in space group C2/c with 14 atoms in the primitive cell, and didn't keep that symmetry.", "The ground state's moments on americium are the spins alone, without the orbital moments that spin–orbit coupling brings. The real moments on americium, and their order, may be quite different, or they may vanish."]}, "run_times": {"this_property": ["Our DFT code, r²SCAN single point with Bader charges (28 atoms, 120 k-points, spin-polarised): 85 s on 16 vCPUs (Intel Xeon)."]}}